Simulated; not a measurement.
{"formula": "Mg2Ge", "space_group": "Fm-3m", "property": "the elastic constants, and the bulk, shear and Young's moduli", "method": {"name": "small strains, starting from the crystal as relaxed in rVV10", "program": "VASP 6.6.1", "run_in": "rVV10", "as_run": ["VASP strained the relaxed crystal, in rVV10."], "in_general": "The cell is strained slightly along each independent direction, its atoms are relaxed, and the elastic constants are read from the stresses, in the ground state's own method and magnetic order. The moduli are Hill's means for a dense polycrystal at 0 K. They say how a perfect crystal gives at first, and nothing of when it yields or breaks. Our DFT code, VASP or ABINIT gives the forces and stresses, and our own scripts fit the constants to them. Outside our DFT code they also relax the atoms, and they correct VASP's stress for its cutoff."}, "notes": ["VASP strained the relaxed crystal, in rVV10."], "values": {"bulk_modulus_in_GPa": 49, "shear_modulus_in_GPa": 41, "Young's_modulus_in_GPa": 97}, "structure": {"cell": {"a": 6.432}, "sites": [["Mg", "8c", 0.25, 0.25, 0.25], ["Ge", "4a", 0, 0, 0]], "relaxed_in": "rVV10", "starting_structure": "a measured one from the Crystallography Open Database"}, "notes_on_the_results": {"notes": ["Elastic constants in GPa (atoms relaxed under strains of about 1%): C₁₁ = 104, C₁₂ = 20.9, C₄₄ = 41.2.", "A polycrystal, by Hill's mean: bulk modulus 48.7 GPa, shear modulus 41.3 GPa, Young's modulus 96.7 GPa, Poisson's ratio 0.17."]}, "run_times": {"this_calculation": ["The learned potential PET-OMat, finite-difference Hessian to precondition DFT's relaxation, 2 runs (3 atoms): 8 s each on 4 vCPUs (AMD EPYC).", "VASP, rVV10 relaxation in a fixed cell for the elastic constants, 2 runs (3 atoms, 16×16×16 k-mesh, 2 steps): 3.9 min each on 16 vCPUs (AMD EPYC).", "Together these used 2.1 vCPU-hours."]}}